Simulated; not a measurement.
{"formula": "TaNiB2", "space_group": "Pnma", "property": "electric field gradients and quadrupole couplings", "method": {"name": "r²SCAN", "program": "our DFT code", "known_error": "In our tests on 74 crystals, 83 quadrupole couplings of various elements lay typically 10% from the measured ones, and within 25% four times in five, though small ones can be far off."}, "notes": ["The gradients are for atoms at rest. Vzz is the tensor's principal value of largest size. A coupling is the size of eQVzz/h, for the isotope's tabulated quadrupole moment Q (Stone, IAEA, INDC(NDS)-0833, 2021). A site's number counts its element's sites in the structure's order.", "Spin–orbit coupling is left out, which can move the gradients at and beside Ta. In our tests it moved some heavy elements' by next to nothing, and Bi's in Bi₂Se₃ by over half.", "The gradient at Ni is less sure than the known error says. In our repeats of gradients over 0.3 × 10²¹ V/m² that passed our other checks, our DFT code's and VASP's sizes differed by over a quarter at 17 of 48 sites of Ni and 12 of 44 of Ir, against 4% of all others."], "caution": "Some of these results are doubtful; see the notes after them.", "structure": {"cell": {"a": 5.992, "b": 3.108, "c": 8.132}, "sites": [["Ta", "4c", 0.133, 0.25, 0.1327], ["Ni", "4c", 0.0005, 0.25, 0.6159], ["B", "4c", 0.1715, 0.25, 0.8318], ["B", "4c", 0.241, 0.25, 0.4243]], "relaxed_in": "r²SCAN", "starting_structure": "a measured one from the Crystallography Open Database"}, "values": {"sites": {"Ta": {"Vzz_1e21_V_per_m2": -8.1, "asymmetry": 0.56, "isotope": "181Ta", "quadrupole_coupling_size_MHz": 621, "highest_NQR_line_MHz": 129}, "Ni": {"Vzz_1e21_V_per_m2": 2.46, "asymmetry": 0.9, "isotope": "61Ni", "quadrupole_coupling_size_MHz": 9.65, "highest_NQR_line_MHz": 5.43}, "B1": {"Vzz_1e21_V_per_m2": 0.29, "asymmetry": 0.61, "Vzz_axis": "at 78° to its shortest bond (to B)", "isotope": "11B", "quadrupole_coupling_size_MHz": 0.282, "highest_NQR_line_MHz": 0.149}, "B2": {"Vzz_1e21_V_per_m2": 0.21, "asymmetry": 0.54, "Vzz_axis": "at 83° to its shortest bond (to B)", "isotope": "11B", "quadrupole_coupling_size_MHz": 0.207, "highest_NQR_line_MHz": 0.108}}}, "ground_state": {"method": "r²SCAN", "program": "our DFT code", "energy_above_hull_meV_per_atom": 0, "magnetic_order": "none"}, "notes_on_the_results": {"notes": ["By Löwdin's projections, B1's p orbital along the axis of Vzz holds 0.92 electrons, and the two across it 0.92 each on average; B2's p orbital along the axis of Vzz holds 0.95 electrons, and the two across it 0.92 each on average. These counts move charge from anions to cations, so they compare only between sites with like neighbours, and to about 0.03 electron. In our tests an imbalance of under 0.2 electron followed the gradient poorly.", "At Ta and Ni, a coarser mesh of k-points may change the gradient by up to a quarter, or by 0.04 × 10²¹ V/m² where it is small.", "Where the asymmetry is near 1, Vzz's sign and axis say little."]}, "run_times": {"this_property": ["Our DFT code, r²SCAN single point with electric field gradients, 2 runs (16 atoms): 11 s (576 k-points) and 17 s (1,260 k-points) on 16 vCPUs (AMD EPYC).", "Our DFT code, r²SCAN single point (16 atoms, 576 k-points): 14 s on 16 vCPUs (AMD EPYC).", "Together these used 11 vCPU-minutes."]}}